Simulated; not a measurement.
{"formula": "BaZnBe2(BO3)2F2", "space_group": "P-3", "property": "lattice thermal conductivity", "of": {"temperature_K": 300}, "method": {"name": "the phonons' Boltzmann equation with three-phonon, four-phonon and isotope scattering, and wave-like tunnelling between branches, on forces from r²SCAN", "program": "The DFT code, phono3py 4.13 and FourPhonon 1.3, with our own scripts for the force constants", "known_error": "In our test of r²SCAN near 300 K on 44 crystals that are bonded in three dimensions, it lay typically 13% above single crystals' measured values and 50% above polycrystals', and one in ten was off by a factor of 2."}, "notes": ["The crystal is taken as perfectly ordered, and any mixing of its elements on one kind of site, as in a solid solution, would usually lower the conductivity, and greatly if their masses differ widely.", "The conductivity is a mean over directions, for the perfect lattice as it is at 0 K, whether or not that survives to this temperature.", "The force constants were fitted to the forces in 100 randomly displaced supercells, with Born charges found by perturbation theory with r²SCAN.", "The strongest bonds set the cubic forces' share, which says little of a loosely held atom.", "The carriers' medians are weighted by the heat that each mode carries, and that of the free path needn't be the product of the other two. These medians follow whichever modes still carry the heat, so more scattering can raise them.", "The carriers' speed along a direction is only its part that way, and the figures that name no direction are of the mean.", "Branches are counted from the lowest at each wavevector.", "The phonons' mesh has 605 wavevectors, and a listed mode's share of the heat is that of all its equivalent wavevectors together. The modes nearest Γ also stand for the longer waves that the mesh misses, so their shares, and those of the lowest frequencies, depend on the mesh.", "Tunnelling between branches is in the conductivity, and is left out of the shares of the heat and of the medians.", "Wavevectors q are in the reciprocal axes of the conventional cell.", "The remaining notes are on the crystal's structure and ground state.", "The gap in r²SCAN is typically 20 to 30% too narrow, by our tests."], "values": {"conductivity_W_per_m_K": 4.8, "conductivity_by_axis_W_per_m_K": {"a": 6.1, "b": 6.1, "c": 2.3}, "isotopically_pure_conductivity_W_per_m_K": 4.9, "conductivity_in_100_nm_grains_W_per_m_K": 3.7, "conductivity_by_axis_within_one_100_nm_grain_W_per_m_K": {"a": 4.7, "b": 4.7, "c": 1.7}, "frequency_below_which_heat_is_carried_in_100_nm_grains_cm-1": {"50%": 114, "90%": 561}, "percent_of_heat_by_the_lowest_three_branches_in_100_nm_grains": 46, "lattice_thermal_diffusivity_mm2_per_s": 1.9, "isochoric_heat_capacity_MJ_per_m3_K": 2.61, "heat_carriers": {"median_free_path_nm": 13, "median_speed_km_per_s": 2.9, "median_lifetime_ps": 5.2, "percent_of_heat_capacity_that_carries_half_the_heat": 1.5}, "heat_carriers_along_the_best_direction": {"median_speed_km_per_s": 2.5, "median_lifetime_ps": 4.7, "percent_of_heat_capacity_that_carries_half_the_heat": 1.1}, "heat_carriers_along_the_worst_direction": {"median_speed_km_per_s": 1.8, "median_lifetime_ps": 7.7, "percent_of_heat_capacity_that_carries_half_the_heat": 0.31}, "frequency_below_which_heat_is_carried_cm-1": {"50%": 78, "90%": 400}, "percent_of_heat_by_frequency_cm-1": {"0 to 100": 57, "100 to 200": 19, "200 to 300": 11, "300 to 400": 3, "400 to 500": 2, "500 to 600": 2, "600 to 700": 3, "over 700": 3}, "percent_of_heat_by_branch": {"1": 13, "2": 24, "3": 21, "4": 4, "5": 5, "6": 5, "7 to 42": 28}, "modes_that_carry_the_most_heat": [{"branch": 2, "at": "q = (1/11, 0, 0)", "equivalent_wavevectors": 6, "frequency_cm-1": 37, "speed_km_per_s": 4.5, "lifetime_ps": 43, "percent_of_heat": 9.3}, {"branch": 3, "at": "q = (1/11, 0, 0)", "equivalent_wavevectors": 6, "frequency_cm-1": 61, "speed_km_per_s": 6.8, "lifetime_ps": 16, "percent_of_heat": 8.1}, {"branch": 3, "at": "q = (1/11, 0, 1/5)", "equivalent_wavevectors": 6, "frequency_cm-1": 67, "speed_km_per_s": 5.5, "lifetime_ps": 12, "percent_of_heat": 3.7}, {"branch": 2, "at": "q = (0, 1/11, 1/5)", "equivalent_wavevectors": 6, "frequency_cm-1": 40, "speed_km_per_s": 3.6, "lifetime_ps": 20, "percent_of_heat": 2.8}, {"branch": 1, "at": "q = (1/11, 0, 0)", "equivalent_wavevectors": 6, "frequency_cm-1": 23, "speed_km_per_s": 3.0, "lifetime_ps": 28, "percent_of_heat": 2.6}, {"branch": 3, "at": "q = (0, 1/11, 1/5)", "equivalent_wavevectors": 6, "frequency_cm-1": 71, "speed_km_per_s": 5.2, "lifetime_ps": 7.2, "percent_of_heat": 2.1}, {"branch": 2, "at": "q = (1/11, 0, 1/5)", "equivalent_wavevectors": 6, "frequency_cm-1": 47, "speed_km_per_s": 4.1, "lifetime_ps": 11, "percent_of_heat": 1.9}, {"branch": 3, "at": "q = (0, 0, 1/5)", "equivalent_wavevectors": 2, "frequency_cm-1": 42, "speed_km_per_s": 4.7, "lifetime_ps": 16, "percent_of_heat": 1.7}], "heat_capacity_weighted_anharmonic_linewidth_percent_of_frequency": 2.2, "cubic_forces_at_classical_thermal_displacements_percent_of_harmonic": 13, "four_phonon_percent_of_heat_carrying_phonons_scattering": 6, "tunnelling_percent_of_conductivity": 7}, "structure": {"cell": {"a": 4.598, "c": 7.686}, "sites": [["Ba", "1a", 0, 0, 0], ["Zn", "1b", 0, 0, 0.5], ["Be", "2d", "1/3", "2/3", 0.2758], ["B", "2d", "1/3", "2/3", 0.6715], ["O", "6g", 0.0263, 0.375, 0.6719], ["F", "2d", "1/3", "2/3", 0.0652]], "relaxed_in": "r²SCAN", "starting_structure": "a calculated one from the Open Quantum Materials Database"}, "ground_state": {"method": "r²SCAN", "program": "dft", "energy_above_hull_meV_per_atom": 0, "magnetic_order": "none"}, "notes_on_the_results": {"notes": ["The conductivity would be 6% higher without four-phonon scattering, and 1% higher in the relaxation-time approximation.", "Our own correction for the longest sound waves, which phono3py's mesh samples poorly, gives 13% of the conductivity.", "The grains' walls are taken to scatter every phonon. The conductivity in grains includes 0.36 W/(m K) of tunnelling, which was calculated again with the walls' scattering added to the modes' widths. The values by axis within one grain include tunnelling.", "Tunnelling isn't calculated again for the mean values without four-phonon scattering and with one isotope of each element, but is held at 0.36 W/(m K).", "By the fitted force constants, the lowest optical mode at Γ is 100 cm⁻¹, moving the atoms mostly perpendicular to c, with 48% of its kinetic energy on Ba, 24% on Zn and 20% on O; and the lowest mode of the waves that double the cell, at A, is 58 cm⁻¹, moving the atoms mostly perpendicular to c, with 73% of its kinetic energy on Ba and 13% on F. A mode can be low because its atoms are heavy, so these shares needn't show which atom is held most loosely.", "A separate calculation of its harmonic spectrum, by frozen waves, found no imaginary mode at its own wavevectors."]}, "run_times": {"this_property": ["Drawing of randomly displaced supercells: 2 s on 4 vCPUs (AMD EPYC).", "r²SCAN single point, 52 runs: from 5 s to 12 s (both of those: 70 atoms, 6 k-points) on 16 vCPUs (AMD EPYC), summing to 7.0 min.", "r²SCAN single point, 52 runs: from 8 s (42 atoms, 2×2×2 k-mesh) to 20 s (56 atoms, 2×2×2 k-mesh) on 4 vCPUs (AMD EPYC), summing to 11 min.", "r²SCAN DFPT permittivity and Born charges with their ground state (14 atoms, 75 k-points, further k-points of its own for the field's response): 10 s on 16 vCPUs (AMD EPYC).", "phono3py and FourPhonon, phonon Boltzmann transport with three-phonon scattering and randomly sampled four-phonon processes, after a fit of force constants to given forces (14 atoms, 605 three-phonon q-points): 3.8 min on 16 vCPUs (AMD EPYC).", "Together these used 3.6 vCPU-hours."]}}